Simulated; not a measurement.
{"formula": "Li3CeS3", "space_group": "R-3", "property": "effective masses", "method": {"name": "r²SCAN without spin–orbit coupling or phonons, as the bare bands' conductivity masses, averaged over each edge's carriers at 300 K", "program": "The DFT code and BoltzTraP2 26.3.1"}, "notes": ["A carrier's mass is the harmonic mean over directions.", "The distance to the next band is the least at one k-point, among the states within 0.1 eV of the edge.", "A density-of-states mass is that of one band with both spins which would hold as many carriers.", "The moments are held in their order, which a real crystal may have lost at 300 K. Another order, even of nearly the same energy, can halve or double a heavy mass.", "Values are capped at 50 mₑ. A heavier mass is only rough, and the interpolation's noise can make it far too light.", "Coordinates of k are in the reciprocal axes of the conventional cell.", "The remaining notes are on the crystal's structure and ground state.", "r²SCAN leaves the 4f electron of trivalent Ce at the Fermi level, which can make an insulator a metal. A partly filled 4f shell has several states in r²SCAN, and a calculation can end in one that is up to 0.1 eV per atom above the lowest.", "r²SCAN can choose the wrong magnetic order, or give one to a crystal that really has none."], "caution": "Some of these results are doubtful; see the notes after them.", "values": {"electron_mass_mₑ": 45, "electron_masses_by_direction_mₑ": {"in the ab plane": 33, "along c": "over 50"}, "electron_density_of_states_mass_mₑ": 23, "effective_density_of_conduction_states_at_300_K_per_cm3": 2.7e+21, "conduction_bottom_at": "near k = (0.38, −0.34, 1.25)", "distance_to_the_next_conduction_band_of_its_spin_eV": 0.0, "distance_to_the_conduction_bottom_of_the_other_spin_eV": 0.52, "hole_mass_mₑ": 42, "hole_masses_by_direction_mₑ": {"in the ab plane": 28, "along c": "over 50"}, "hole_density_of_states_mass_mₑ": 13, "effective_density_of_valence_states_at_300_K_per_cm3": 1.2e+21, "valence_top_at": "zone-boundary point k = (0, 0, 1.5)", "distance_to_the_next_valence_band_of_its_spin_eV": 0.0, "distance_to_the_valence_top_of_the_other_spin_eV": 2.08}, "structure": {"cell": {"a": 7.117, "c": 19.941}, "sites": [["Li", "18f", 0.0102, 0.3076, 0.1234], ["Ce", "6c", 0, 0, 0.3335], ["S", "18f", 0.0038, 0.3625, 0.9136]], "relaxed_in": "r²SCAN", "starting_structure": "a calculated one from the Alexandria database"}, "ground_state": {"method": "r²SCAN", "program": "dft", "energy_above_hull_meV_per_atom": 29, "magnetic_order": "ferromagnetic", "kind_of_order_is_decided_in_this_method": false}, "notes_on_the_results": {"notes": ["Electrons, whose edge lies at a point near k = (0.38, −0.34, 1.25): 33.3 mₑ in the ab plane and 140 along c, with a harmonic mean of 44.7. Their density-of-states mass, that of one band with both spins which would hold as many carriers as all their valleys do, is 22.6 mₑ. At the edge's own wavevector, the next band of its spin lies 0.03 eV higher. Among the states within 0.1 eV of the edge, that vertical distance falls to zero. The other spin's edge lies about 0.52 eV higher.", "Holes, whose edge lies at the zone-boundary point k = (0, 0, 1.5): 28.2 mₑ in the ab plane and 5000 along c, with a harmonic mean of 42.2. Their density-of-states mass, that of one band with both spins which would hold as many carriers as all their valleys do, is 13.3 mₑ. At the edge's own wavevector, the next band of its spin lies 0.12 eV lower. Among the states within 0.1 eV of the edge, that vertical distance falls to zero. The other spin's edge lies about 2.08 eV lower.", "HSE06 puts the conduction bottom at zone-boundary point k = (0.5, 0, 0.5), so the electrons' masses may differ from these.", "The gap of these bands, 0.94 eV, is well under HSE06's, 3.44, so their edges may be other states than the real ones, or have other shapes.", "The conduction band may be cerium's 4f, which r²SCAN misplaces.", "The remaining notes are on the crystal's structure and ground state.", "The magnetic order is undecided, since the lowest states are too close to rank with confidence.", "Beside the open 4f shell of trivalent Ce, the gap in r²SCAN usually opens at the 4f levels, and one of this size was typically a third of HSE06's in our tests."], "on_the_method": {"known_error": "We have no test on magnets or on bands as narrow as its electrons' and holes', whose masses depend strongly on the functional, and whose real carriers often hop as small polarons."}}, "run_times": {"this_property": ["r²SCAN single point with band energies, 5 runs (14 atoms, 7×7×7 k-mesh, spin-polarised): from 68 s (bands at 1 k-point) to 3.0 min (bands at 320 k-points) on 16 vCPUs (Intel Xeon), summing to 9.4 min.", "BoltzTraP2, band interpolation and Boltzmann transport (14 atoms, 8 bands, 150 irreducible k-points): 4 s on 4 vCPUs (AMD EPYC).", "Together these used 2.5 vCPU-hours."]}}